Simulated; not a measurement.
{"formula": "Hf0.733Np0.267N", "space_group": "Fm-3m", "property": "random alloy", "of": {"alloy": "Hf1-xNpxN", "x": 0.267}, "method": {"name": "r²SCAN on a special quasirandom cell of 60 atoms, at 0 K and without the entropy of mixing", "program": "The DFT code, and icet 4.0 for the arrangement", "known_error": "We have no test on such alloys, and in our tests on eight alloys of two metals, the mixing energy missed the measured or fitted one by 17 meV per atom on average, and by 48 in Cu–Au."}, "notes": ["The cell's spins were started in the ferromagnetic order that was found for NpN. No other start was tried, so a lower state may exist, and a real alloy's spins may be disordered. The mixing energy is taken from each end member's own lowest state, which for HfN has no moments.", "The distances are means over each shared site's 6 nearest atoms.", "The formation energy is relative to hcp Hf, α-Np and N₂ molecules.", "A partly filled 5f shell has several states in r²SCAN, and a calculation can end in one that is up to 0.1 eV per atom above the lowest, with another gap and another ranking of the magnetic orders. In our tests, r²SCAN's volumes for metals with moments on uranium, plutonium or americium ran from 6% too small to 15% too large.", "The moments on neptunium are the spins alone, without the orbital moment, which opposes the spin and is usually as large or larger. The real moments on neptunium, and their order, may be quite different, and in many such metals they vanish.", "Neptunium has no stable isotope, so this crystal is radioactive."], "caution": "Some of these results are doubtful; see the notes after them.", "structure": {"cell": {"a": 4.631}, "sites": [[{"Hf": 0.733, "Np": 0.267}, "4a", 0, 0, 0], ["N", "4b", 0.5, 0.5, 0.5]], "relaxed_in": "r²SCAN", "starting_structure": "one between the relaxed HfN and NpN, both begun in the structure of HfN, which is a measured one from the Crystallography Open Database"}, "values": {"mixing_energy_meV_per_atom": -4.0, "interaction_parameter_eV_per_shared_site": -0.041, "formation_energy_eV_per_atom": -1.797, "net_spin_moment_μB_per_atom": 0.43, "mean_sizes_of_spin_moments_in_atomic_spheres_μB": {"Np": 2.63}, "density_g_per_cm3": 13.92, "volume_Å3_per_atom": 12.41, "volume_above_vegards_law_percent": -0.7, "mean_nearest_neighbour_distances_Å": {"Hf–N": 2.29, "Np–N": 2.4}}, "ground_state": {"method": "r²SCAN", "program": "dft", "energy_above_hull_meV_per_atom": 56}, "notes_on_the_results": {"notes": ["Those differ slightly, which adds to the error of any difference between the runs, and can by itself fail a check.", "Among measured and predicted phases the hull is of NpHfN2 (R-3m) and HfN (P6_3/mmc), and lies 60 meV per atom below the end members in this structure, from which the mixing energy is taken.", "The mixing energy takes the end members on the cell's own k-points, and would be −4.1 meV per atom with them on their usual meshes. In our tests on small cells of metals, the k-points left errors of up to 4 meV per atom in the mixing energy.", "A partly filled f shell can settle in other orbitals in the cell than in the more symmetric end members, which would shift the mixing energy.", "The structure is the supercell's average, in HfN's symmetry, and the atoms lie up to 0.22 Å from its sites. A learned potential took the relaxation's first steps, and DFT finished it.", "The HfN on the hull lies 39 meV per atom below a measured form, which is in space group Fm-3m (COD 1539063)."]}, "run_times": {"this_property": ["r²SCAN single point, 4 runs (2 atoms): from 2 s (13×13×13 k-mesh, light settings) to 3 s (13×13×13 k-mesh, spin-polarised, light settings) on 4 vCPUs, summing to 10 s.", "r²SCAN relaxation, 2 runs (2 atoms): 6 s (21×21×21 k-mesh, 2 steps) and 7 s (16×16×16 k-mesh, 5 steps) on 4 vCPUs (Intel Xeon).", "r²SCAN single point with band energies (2 atoms, 12×12×12 k-mesh, bands at 298 k-points): 8 s on 4 vCPUs (Intel Xeon Platinum 8259CL).", "r²SCAN single point with density of states (2 atoms, 18×18×18 k-mesh): 8 s on 4 vCPUs (Intel Xeon Platinum 8175M).", "r²SCAN+SOC single point with density of states (2 atoms, 18×18×18 k-mesh): 8 s on 4 vCPUs (AMD EPYC 9R45).", "The learned potential PET-OMat, first guess at the structure, which DFT may not use (2 atoms): 11 s on 4 vCPUs (AMD EPYC).", "r²SCAN single point, 8 runs (spin-polarised): from 3 s (2 atoms, 7×7×7 k-mesh) to 1.9 min (2 atoms, 4,500 k-points) on 4 vCPUs, summing to 4.3 min.", "r²SCAN single point (8 atoms, 2,000 k-points, spin-polarised): 66 s on 16 vCPUs (AMD EPYC).", "r²SCAN single point (60 atoms, 150 k-points, spin-polarised): 73 min on 32 vCPUs (AMD EPYC).", "r²SCAN relaxation, 3 runs (2 atoms, spin-polarised): from 27 s (15×15×15 k-mesh, 6 steps) to 48 s (20×20×20 k-mesh, 4 steps) on 4 vCPUs (AMD EPYC), summing to 2.0 min.", "r²SCAN relaxation, 5 runs (spin-polarised): from 37 s (4 atoms, 784 k-points, 6 steps) to 3.1 h (60 atoms, 4×4×4 k-mesh, 7 steps) on 16 vCPUs (AMD EPYC), summing to 3.2 h.", "r²SCAN single point with band energies (2 atoms, 20×20×20 k-mesh, bands at 232 k-points, spin-polarised): 27 s on 4 vCPUs (Intel Xeon 6975P-C).", "The learned potential PET-OMat, relaxations of the shaken end members, with the choice of their supercell (60 atoms): 25 s on 4 vCPUs (AMD EPYC).", "icet and the learned potential PET-OMat, search for a special quasirandom structure, and its relaxation to start DFT from (60 atoms): 21 s on 4 vCPUs (AMD EPYC).", "r²SCAN single point (2 atoms, 4,500 k-points): 15 s on 4 vCPUs (AMD EPYC).", "Together these used 92 vCPU-hours.", "Of these, the runs added for a random alloy's supercell (methods run: r²SCAN, a learned potential) used 92 vCPU-hours.", "A calculation may also rest on runs that weren't added for it.", "Its runs, timed or not, include those on its pure end members."]}}